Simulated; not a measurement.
{"formula": "Mn2Ni3As", "space_group": "R-3m", "property": "Bader charges", "method": {"name": "r²SCAN, with Bader's analysis of the density", "program": "our DFT code", "known_error": "In our tests on over 100 crystals, our DFT code's and VASP's mean charges of an element differed by 0.01 e in the median, and by about 0.3 e at most, in perchlorates, where our DFT code's match a calculation with all the electrons."}, "notes": ["A Bader charge is not an oxidation state: in a salt it's usually smaller, and in an alloy it also counts how the atoms share the space.", "Our own script averages the atoms' charges, and gives any maximum of the density on a bond between two like atoms of a non-metal or metalloid to those atoms.", "Electrons between the atoms, as in an electride, count as an atom's unless the density has a maximum there.", "The remaining notes are on the crystal's structure and ground state.", "r²SCAN can give a metal moments that are too large, or that the real one lacks, and can choose the wrong order.", "r²SCAN's large moments on Mn made several metals' volumes over 5% too large in our tests."], "caution": "The crystal's structure or ground state is in some doubt; see the notes after the results.", "structure": {"cell": {"a": 4.872, "c": 11.074}, "sites": [["Mn", "6c", 0, 0, 0.3762], ["Ni", "9d", 0.5, 0, 0.5], ["As", "3a", 0, 0, 0]], "relaxed_in": "r²SCAN", "starting_structure": "a calculated one from the Alexandria database"}, "values": {"mean_charges_e": {"Mn": 0.77, "Ni": -0.34, "As": -0.52}, "mean_basin_volumes_Å3": {"Mn": 11.8, "Ni": 12.3, "As": 15.5}}, "ground_state": {"method": "r²SCAN", "program": "our DFT code", "energy_above_hull_meV_per_atom": 15, "magnetic_order": "ferromagnetic", "kind_of_order_is_decided_in_this_method": false}, "notes_on_the_results": {"notes": ["The remaining notes are on the crystal's structure and ground state.", "The magnetic order is undecided, since the lowest states are too close to rank with confidence."]}, "run_times": {"this_property": ["Our DFT code, r²SCAN single point with Bader charges (6 atoms, 11×11×11 k-mesh, spin-polarised): 60 s on 4 vCPUs (AMD EPYC)."]}}